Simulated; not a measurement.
{"formula": "K2CoF4", "space_group": "C2/m", "property": "lattice thermal conductivity", "of": {"temperature_K": 300}, "method": {"name": "the phonons' Boltzmann equation with three-phonon, four-phonon and isotope scattering but none by spins, and wave-like tunnelling between branches, on forces from r²SCAN+U", "program": "The DFT code, phono3py 4.13 and FourPhonon 1.3, with our own scripts for the force constants", "known_error": "In our test of r²SCAN near 300 K on 7 crystals with such strongly damped phonons, it was typically a factor of 1.4 from the measured value, and mostly too low. None of those was a metal or a magnet, or held hydrogen."}, "notes": ["The crystal is taken as perfectly ordered, and any mixing of its elements on one kind of site, as in a solid solution, would usually lower the conductivity, and greatly if their masses differ widely.", "The conductivity is a mean over directions, for the perfect lattice as it is at 0 K, whether or not that survives to this temperature.", "The forces are those of the antiferromagnetic state that was calculated, at 0 K. Heat that the spins carry is left out, and so is their scattering of phonons. That scattering would lower the lattice's part, above all where the spins are disordered. In our test at 300 K, MnF₂, MnO and MnTe, and NiO and Fe₂O₃ with a U, came out at 0.7 to 1.4 times their measured conductivities, but Cr₂O₃ at 3.4 times.", "The strongest bonds set the cubic forces' share, which says little of a loosely held atom.", "The carriers' medians are weighted by the heat that each mode carries, and that of the free path needn't be the product of the other two. These medians follow whichever modes still carry the heat, so more scattering can raise them.", "Branches are counted from the lowest at each wavevector.", "The phonons' mesh has 2,178 wavevectors, and a listed mode's share of the heat is that of all its equivalent wavevectors together. The modes nearest Γ also stand for the longer waves that the mesh misses, so their shares, and those of the lowest frequencies, depend on the mesh. The four-phonon rates are sampled at random, so the lifetime and share of a mode that is scattered mostly that way can be far off.", "Tunnelling between branches is in the conductivity, and is left out of the shares of the heat and of the medians.", "An element's sites are numbered in the order in which the structure lists them.", "The heat capacity and the diffusivity too are the vibrations' alone.", "Wavevectors q are in the reciprocal axes of the conventional cell.", "The remaining notes are on the crystal's structure and ground state.", "In our tests on five chlorides and bromides, the gap in r²SCAN with a U was up to 1.5 eV too narrow. We have tested no fluoride, whose gap may be several eV too narrow.", "r²SCAN+U can choose the wrong magnetic order, or give one to a crystal that really has none.", "With a U, an order of the d orbitals can distort a crystal far more than it really does."], "caution": "Some of these results are doubtful; see the notes after them.", "structure": {"cell": {"a": 5.738, "b": 5.749, "c": 7.132, "beta": 113.69}, "sites": [["K", "4i", 0.3528, 0, 0.7103], ["Co", "2a", 0, 0, 0], ["F", "4e", 0.25, 0.25, 0], ["F", "4i", 0.1527, 0, 0.3111]], "relaxed_in": "r²SCAN+U (U = 2.3 eV on Co)", "starting_structure": "a calculated one from the Materials Project"}, "values": {"conductivity_W_per_m_K": 2.0, "conductivity_by_axis_W_per_m_K": {"a": 2.2, "b": 2.3, "c": 1.6}, "principal_conductivities_W_per_m_K": [1.4, 2.2, 2.3], "isotopically_pure_conductivity_W_per_m_K": 2.0, "conductivity_in_100_nm_grains_W_per_m_K": 1.7, "conductivity_by_axis_within_one_100_nm_grain_W_per_m_K": {"a": 2.0, "b": 2.0, "c": 1.3}, "frequency_below_which_heat_is_carried_in_100_nm_grains_cm-1": {"50%": 77, "90%": 326}, "percent_of_heat_by_the_lowest_three_branches_in_100_nm_grains": 60, "lattice_thermal_diffusivity_mm2_per_s": 0.8, "isochoric_heat_capacity_MJ_per_m3_K": 2.44, "heat_carriers": {"median_free_path_nm": 5.6, "median_speed_km_per_s": 2.6, "median_lifetime_ps": 2.0, "percent_of_heat_capacity_that_carries_half_the_heat": 1.9}, "frequency_below_which_heat_is_carried_cm-1": {"50%": 67, "90%": 296}, "percent_of_heat_by_frequency_cm-1": {"0 to 50": 35, "50 to 100": 30, "100 to 150": 8, "150 to 200": 5, "200 to 250": 6, "250 to 300": 5, "300 to 350": 2, "350 to 400": 3, "over 400": 5}, "percent_of_heat_by_branch": {"1": 19, "2": 26, "3": 19, "4": 2, "5": 2, "6": 1, "7 to 21": 30}, "modes_that_carry_the_most_heat": [{"branch": 3, "at": "q = (0, 1/11, 1/9)", "equivalent_wavevectors": 4, "frequency_cm-1": 37, "speed_km_per_s": 4.6, "lifetime_ps": 9.6, "percent_of_heat": 1.4}, {"branch": 2, "at": "q = (0, 0, 1/9)", "equivalent_wavevectors": 2, "frequency_cm-1": 12, "speed_km_per_s": 2.2, "lifetime_ps": 75, "percent_of_heat": 1.4}, {"branch": 1, "at": "q = (0, 0, 1/9)", "equivalent_wavevectors": 2, "frequency_cm-1": 9, "speed_km_per_s": 1.8, "lifetime_ps": 94, "percent_of_heat": 1.2}, {"branch": 2, "at": "q = (0, 1/11, 0)", "equivalent_wavevectors": 2, "frequency_cm-1": 16, "speed_km_per_s": 3.1, "lifetime_ps": 32, "percent_of_heat": 1.2}, {"branch": 2, "at": "q = (1/11, 0, −1/9)", "equivalent_wavevectors": 2, "frequency_cm-1": 19, "speed_km_per_s": 3.2, "lifetime_ps": 28, "percent_of_heat": 1.2}, {"branch": 2, "at": "q = (1/11, 0, 0)", "equivalent_wavevectors": 2, "frequency_cm-1": 19, "speed_km_per_s": 3.3, "lifetime_ps": 25, "percent_of_heat": 1.1}, {"branch": 3, "at": "q = (0, 0, 1/9)", "equivalent_wavevectors": 2, "frequency_cm-1": 29, "speed_km_per_s": 5.0, "lifetime_ps": 11, "percent_of_heat": 1.1}, {"branch": 3, "at": "q = (0, 1/11, 0)", "equivalent_wavevectors": 2, "frequency_cm-1": 26, "speed_km_per_s": 4.9, "lifetime_ps": 12, "percent_of_heat": 1.1}], "heat_capacity_weighted_anharmonic_linewidth_percent_of_frequency": 7.2, "that_linewidth_without_four_phonon_scattering_percent": 4.5, "cubic_forces_at_classical_thermal_displacements_percent_of_harmonic": 27, "four_phonon_percent_of_heat_carrying_phonons_scattering": 20, "tunnelling_percent_of_conductivity": 17}, "ground_state": {"method": "r²SCAN+U", "program": "dft", "energy_above_hull_meV_per_atom": 0, "magnetic_order": "antiferromagnetic"}, "notes_on_the_results": {"notes": ["The force constants were fitted to the forces in 100 randomly displaced supercells, without the long-range forces of Born charges, which couldn't be calculated.", "The direction of the lowest principal value lies 3° from the normal to a and b.", "The conductivity would be 27% higher without four-phonon scattering, and unchanged in the relaxation-time approximation.", "Our own correction for the longest sound waves, which phono3py's mesh samples poorly, gives 7% of the conductivity.", "The grains' walls are taken to scatter every phonon. The conductivity in grains includes 0.34 W/(m K) of tunnelling, which was calculated again with the walls' scattering added to the modes' widths. The values by axis within one grain include tunnelling.", "Tunnelling isn't calculated again for the mean values without four-phonon scattering and with one isotope of each element, but is held at 0.34 W/(m K).", "By the fitted force constants, the lowest optical mode at Γ is 105 cm⁻¹, moving the atoms mostly along b, with 99% of its kinetic energy on K; and the lowest mode of the waves that double the cell, at q = (0, 0, 1/2), is 42 cm⁻¹, moving the atoms mostly along b, with 39% of its kinetic energy on F (22% on F1 and 18% on F2), 34% on Co and 27% on K. A mode can be low because its atoms are heavy, so these shares needn't show which atom is held most loosely.", "At 300 K its phonons are strongly damped. Heat then also shifts their frequencies, which is left out, and can change the value by a third or more.", "A separate calculation of its harmonic spectrum, by frozen waves, found no imaginary mode at its own wavevectors.", "The remaining notes are on the crystal's structure and ground state.", "The crystal's structure is within 0.1 Å of space group I4/mmm.", "The crystal's relaxation began in space group I4/mmm with 7 atoms in the primitive cell, and didn't keep that symmetry."]}, "run_times": {"this_property": ["Drawing of randomly displaced supercells: 2 s on 4 vCPUs (AMD EPYC).", "r²SCAN+U single point, 104 runs (spin-polarised): from 21 s (70 atoms, 2 k-points) to 4.4 min (70 atoms, 6 k-points) on 16 vCPUs (AMD EPYC), summing to 88 min.", "PBEsol+U single point, 6 runs (14 atoms, spin-polarised): from 9 s (36 k-points, light settings) to 21 s (48 k-points) on 4 vCPUs (AMD EPYC), summing to 87 s.", "PBEsol+U search for the lowest filling of the orbitals, 3 runs (14 atoms, 15 k-points, spin-polarised, light settings): 9 to 60 s each on 4 vCPUs (AMD EPYC), summing to 2.0 min.", "PBEsol+U relaxation, 3 runs (14 atoms, spin-polarised): from 9 s (48 k-points, 2 steps) to 19 s (192 k-points, 2 steps) on 16 vCPUs (AMD EPYC), summing to 45 s.", "PBEsol+U single point with band energies, 2 runs (14 atoms, 192 k-points, spin-polarised): 26 s (bands at 133 k-points) and 26 s (bands at 51 k-points) on 16 vCPUs (AMD EPYC).", "PBEsol+U DFPT permittivity and Born charges with their ground state (14 atoms, 48 k-points, spin-polarised): 92 s on 16 vCPUs (AMD EPYC).", "phono3py and FourPhonon, phonon Boltzmann transport with three-phonon scattering and randomly sampled four-phonon processes, after a fit of force constants to given forces (7 atoms, 2,178 three-phonon q-points): 9.2 min on 16 vCPUs (Intel Xeon).", "Together these used 27 vCPU-hours."]}}